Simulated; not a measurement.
{"formula": "La4PtAg2In", "space_group": "R-3m", "property": "electric field gradients and quadrupole couplings", "method": {"name": "r²SCAN", "program": "dft", "known_error": "These runs use's own PAW data, which differ from the ground state's."}, "notes": ["The gradients are for atoms at rest. Vzz is the tensor's principal value of largest size. A coupling is the size of eQVzz/h, for the isotope's tabulated quadrupole moment Q (Stone, IAEA, INDC(NDS)-0833, 2021). A site's number counts its element's sites in the structure's order.", "Spin–orbit coupling is left out, which can move the gradients at and beside Pt and In. In our tests it moved some heavy elements' by next to nothing, and Bi's in Bi₂Se₃ by over half.", "We haven't compared a gradient at Pt with measurement, so the known error doesn't cover it."], "caution": "Some of these results are doubtful; see the notes after them.", "values": {"sites": {"La1": {"Vzz_1e21_V_per_m2": 0.42, "asymmetry": 0.0, "isotope": "139La", "quadrupole_coupling_size_MHz": 2.11, "highest_NQR_line_MHz": 0.451}, "La2": {"Vzz_1e21_V_per_m2": -3.83, "asymmetry": 0.0, "isotope": "139La", "quadrupole_coupling_size_MHz": 19.1, "highest_NQR_line_MHz": 4.09}, "Pt": {"Vzz_1e21_V_per_m2": 20.1, "asymmetry": 0.0, "Vzz_axis": "along c (towards a neighbouring La)"}, "Ag": {"Vzz_1e21_V_per_m2": 0.42, "asymmetry": 0.0}, "In": {"Vzz_1e21_V_per_m2": -7.08, "asymmetry": 0.0, "isotope": "115In", "quadrupole_coupling_size_MHz": 132, "highest_NQR_line_MHz": 22.0}}}, "structure": {"cell": {"a": 5.393, "c": 26.204}, "sites": [["La", "6c", 0, 0, 0.1137], ["La", "6c", 0, 0, 0.3678], ["Pt", "3a", 0, 0, 0], ["Ag", "6c", 0, 0, 0.2369], ["In", "3b", 0, 0, 0.5]], "relaxed_in": "r²SCAN", "starting_structure": "a calculated one from the Alexandria database"}, "ground_state": {"method": "r²SCAN", "program": "dft", "energy_above_hull_meV_per_atom": 17, "magnetic_order": "none"}, "notes_on_the_results": {"notes": ["By Löwdin's projections in the DFT code, Pt's d orbitals hold 8.97 electrons, and dxy + dx²−y² − (dxz + dyz)/2 − dz² is +0.04, with z along the axis of Vzz. These counts move charge from anions to cations, so they compare only between sites with like neighbours, and to about 0.03 electron. A positive imbalance makes Vzz more positive, but uneven p orbitals, which aren't counted, often outweigh it.", "The gradient at Pt is what is left of large parts that cancel.", "At La1, La2, Ag and In, a coarser mesh of k-points may change the gradient by up to a quarter, or by 0.04 × 10²¹ V/m² where it is small."]}, "run_times": {"this_property": ["r²SCAN single point with electric field gradients (8 atoms, 2,048 k-points): 1.8 min on 4 vCPUs (Intel Xeon).", "r²SCAN single point with electric field gradients on a coarser k-mesh as a check (8 atoms, 864 k-points): 34 s on 4 vCPUs (Intel Xeon).", "r²SCAN single point (8 atoms, 500 k-points): 31 s on 4 vCPUs (AMD EPYC).", "Together these used 12 vCPU-minutes."]}}